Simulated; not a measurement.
{"series": "Core levels after a step on several surfaces: first ZrCp(NMe₂)₃ binds at X–H and loses NMe₂ as HNMe₂; and in this step O₃ adds across a C–C bond of the grafted group's Cp", "what_changes": "the surface", "about": "These values are gathered from the members' own records, and the series may have further members that aren't given here. A pair of members is compared in the methods that have both. The methods disagree on it if two put it in opposite orders, each by more than any stated margin, and it's otherwise too close to tell if one is within that margin. Signs are counted likewise. A percentage is null where the mean size is within the margin. Agreement between methods doesn't show that they're right.", "quantities": [{"quantity": "Zr 3d5/2 binding energy from the clean face's vacuum level, in eV", "methods_and_checks": ["Plane-wave PAW DFT in VASP 6.6.1, as the difference of total energies with and without a core hole, corrected on a surface for the hole's periodic images. Each functional takes the same structure, which r²SCAN+rVV10 in our DFT code relaxed, mostly from a learned potential's proposal. Each element's binding energies are tied to one measured line, so the functionals' agreement on their size shows little, and it's their changes between members that test them. The runs have a frozen core, and on our test molecules r²SCAN's 2p shifts of Al, Si, P and S were on average 6 to 7% larger than all-electron PySCF's, by up to 0.6 eV, and some metals' were off by as large a share or more. A small shift whose initial- and final-state parts nearly cancel can be off by a larger one. A member with unlike atoms of an element gives the sort that its note names. Unless the quantity names an element, that atom can be of another element from one member to the next, as the one that binds comes first. Outside metals each face has its own zero, its vacuum level, so a change of binding energy between faces includes that of their potentials, and spectra wouldn't show it as it stands. Members can differ in their site and coverage, and their own records have the known errors."], "members": [{"member": "hydroxylated monoclinic ZrO₂(-111), with 4.5 bridging OH per nm²", "note": "3d5/2 of Zr in C9H17N2O3Zr, bonded to 2 N and 3 C, and to 2 O of the surface; its sort is unchecked against measurements", "r²SCAN": 185.32, "HSE06": 185.29, "PBEsol": 185.06}, {"member": "α-cristobalite SiO₂(101) with 4.9 single silanols per nm²", "note": "3d5/2 of Zr in C9H17N2O3Zr, bonded to 2 N and 3 C, and to O of the surface; its sort is unchecked against measurements", "r²SCAN": 186.14, "HSE06": 186.07, "PBEsol": 185.85}], "agreement": {"margin": 0.1, "all methods": {"on_each_member's_sign": {"agree": 2, "disagree": 0}, "on_each_pair's_order": {"agree": 1, "disagree": 0}}, "HSE06 against r²SCAN": {"on_each_member's_sign": {"agree": 2, "disagree": 0}, "on_each_pair's_order": {"agree": 1, "disagree": 0}, "mean_difference": -0.05, "mean_absolute_difference_as_percent_of_the_mean_size": 0.0, "mean_absolute_difference_in_changes_between_members_as_percent_of_their_mean_size": 4.9}, "PBEsol against r²SCAN": {"on_each_member's_sign": {"agree": 2, "disagree": 0}, "on_each_pair's_order": {"agree": 1, "disagree": 0}, "mean_difference": -0.275, "mean_absolute_difference_as_percent_of_the_mean_size": 0.1, "mean_absolute_difference_in_changes_between_members_as_percent_of_their_mean_size": 3.7}}}, {"quantity": "N 1s binding energy from the clean face's vacuum level, in eV", "methods_and_checks": ["Plane-wave PAW DFT in VASP 6.6.1, as the difference of total energies with and without a core hole, corrected on a surface for the hole's periodic images. Each functional takes the same structure, which r²SCAN+rVV10 in our DFT code relaxed, mostly from a learned potential's proposal. Each element's binding energies are tied to one measured line, so the functionals' agreement on their size shows little, and it's their changes between members that test them. The runs have a frozen core, and on our test molecules r²SCAN's 2p shifts of Al, Si, P and S were on average 6 to 7% larger than all-electron PySCF's, by up to 0.6 eV, and some metals' were off by as large a share or more. A small shift whose initial- and final-state parts nearly cancel can be off by a larger one. A member with unlike atoms of an element gives the sort that its note names. Unless the quantity names an element, that atom can be of another element from one member to the next, as the one that binds comes first. Outside metals each face has its own zero, its vacuum level, so a change of binding energy between faces includes that of their potentials, and spectra wouldn't show it as it stands. Members can differ in their site and coverage, and their own records have the known errors."], "members": [{"member": "hydroxylated monoclinic ZrO₂(-111), with 4.5 bridging OH per nm²", "note": "1s of N in C9H17N2O3Zr, bonded to 2 C and Zr, and to Zr of the surface; its sort is unchecked against measurements", "r²SCAN": 402.58, "HSE06": 402.68, "PBEsol": 402.74}, {"member": "α-cristobalite SiO₂(101) with 4.9 single silanols per nm²", "note": "1s of N in C9H17N2O3Zr, bonded to 2 C and Zr; its sort is unchecked against measurements", "r²SCAN": 403.27, "HSE06": 403.28, "PBEsol": 403.44}], "agreement": {"margin": 0.1, "all methods": {"on_each_member's_sign": {"agree": 2, "disagree": 0}, "on_each_pair's_order": {"agree": 1, "disagree": 0}}, "HSE06 against r²SCAN": {"on_each_member's_sign": {"agree": 2, "disagree": 0}, "on_each_pair's_order": {"agree": 1, "disagree": 0}, "mean_difference": 0.055, "mean_absolute_difference_as_percent_of_the_mean_size": 0.0, "mean_absolute_difference_in_changes_between_members_as_percent_of_their_mean_size": 13.0}, "PBEsol against r²SCAN": {"on_each_member's_sign": {"agree": 2, "disagree": 0}, "on_each_pair's_order": {"agree": 1, "disagree": 0}, "mean_difference": 0.165, "mean_absolute_difference_as_percent_of_the_mean_size": 0.0, "mean_absolute_difference_in_changes_between_members_as_percent_of_their_mean_size": 1.4}}}, {"quantity": "O 1s binding energy from the clean face's vacuum level, in eV", "methods_and_checks": ["Plane-wave PAW DFT in VASP 6.6.1, as the difference of total energies with and without a core hole, corrected on a surface for the hole's periodic images. Each functional takes the same structure, which r²SCAN+rVV10 in our DFT code relaxed, mostly from a learned potential's proposal. Each element's binding energies are tied to one measured line, so the functionals' agreement on their size shows little, and it's their changes between members that test them. The runs have a frozen core, and on our test molecules r²SCAN's 2p shifts of Al, Si, P and S were on average 6 to 7% larger than all-electron PySCF's, by up to 0.6 eV, and some metals' were off by as large a share or more. A small shift whose initial- and final-state parts nearly cancel can be off by a larger one. A member with unlike atoms of an element gives the sort that its note names. Unless the quantity names an element, that atom can be of another element from one member to the next, as the one that binds comes first. Outside metals each face has its own zero, its vacuum level, so a change of binding energy between faces includes that of their potentials, and spectra wouldn't show it as it stands. Members can differ in their site and coverage, and their own records have the known errors."], "members": [{"member": "hydroxylated monoclinic ZrO₂(-111), with 4.5 bridging OH per nm²", "note": "1s of O in C9H17N2O3Zr, bonded to O and C; its own record has a doubt; its sort is unchecked against measurements. Its energy was slow to settle, probably as electrons drifted into a level that the hole pulls down, so every functional's value may include some or all of that transfer.", "r²SCAN": 538.06, "HSE06": 538.2, "PBEsol": 538.13}, {"member": "α-cristobalite SiO₂(101) with 4.9 single silanols per nm²", "note": "1s of O in C9H17N2O3Zr, bonded to 2 O; its own record has a doubt; its sort is unchecked against measurements. Its energy was slow to settle, probably as electrons drifted into a level that the hole pulls down, so every functional's value may include some or all of that transfer.", "r²SCAN": 540.1, "HSE06": 540.51, "PBEsol": 540.07}], "agreement": {"margin": 0.1, "all methods": {"on_each_member's_sign": {"agree": 2, "disagree": 0}, "on_each_pair's_order": {"agree": 1, "disagree": 0}}, "HSE06 against r²SCAN": {"on_each_member's_sign": {"agree": 2, "disagree": 0}, "on_each_pair's_order": {"agree": 1, "disagree": 0}, "mean_difference": 0.275, "mean_absolute_difference_as_percent_of_the_mean_size": 0.1, "mean_absolute_difference_in_changes_between_members_as_percent_of_their_mean_size": 13.2}, "PBEsol against r²SCAN": {"on_each_member's_sign": {"agree": 2, "disagree": 0}, "on_each_pair's_order": {"agree": 1, "disagree": 0}, "mean_difference": 0.02, "mean_absolute_difference_as_percent_of_the_mean_size": 0.0, "mean_absolute_difference_in_changes_between_members_as_percent_of_their_mean_size": 4.9}}}, {"quantity": "C 1s binding energy from the clean face's vacuum level, in eV", "methods_and_checks": ["Plane-wave PAW DFT in VASP 6.6.1, as the difference of total energies with and without a core hole, corrected on a surface for the hole's periodic images. Each functional takes the same structure, which r²SCAN+rVV10 in our DFT code relaxed, mostly from a learned potential's proposal. Each element's binding energies are tied to one measured line, so the functionals' agreement on their size shows little, and it's their changes between members that test them. The runs have a frozen core, and on our test molecules r²SCAN's 2p shifts of Al, Si, P and S were on average 6 to 7% larger than all-electron PySCF's, by up to 0.6 eV, and some metals' were off by as large a share or more. A small shift whose initial- and final-state parts nearly cancel can be off by a larger one. A member with unlike atoms of an element gives the sort that its note names. Unless the quantity names an element, that atom can be of another element from one member to the next, as the one that binds comes first. Outside metals each face has its own zero, its vacuum level, so a change of binding energy between faces includes that of their potentials, and spectra wouldn't show it as it stands. Members can differ in their site and coverage, and their own records have the known errors."], "members": [{"member": "hydroxylated monoclinic ZrO₂(-111), with 4.5 bridging OH per nm²", "note": "1s of C in C9H17N2O3Zr, bonded to 3 H and N; its sort is unchecked against measurements", "r²SCAN": 289.96, "HSE06": 290.01, "PBEsol": 289.91}, {"member": "α-cristobalite SiO₂(101) with 4.9 single silanols per nm²", "note": "1s of C in C9H17N2O3Zr, bonded to H, O and 2 C; its sort is unchecked against measurements", "r²SCAN": 292.4, "HSE06": 292.6, "PBEsol": 292.35}], "agreement": {"margin": 0.1, "all methods": {"on_each_member's_sign": {"agree": 2, "disagree": 0}, "on_each_pair's_order": {"agree": 1, "disagree": 0}}, "HSE06 against r²SCAN": {"on_each_member's_sign": {"agree": 2, "disagree": 0}, "on_each_pair's_order": {"agree": 1, "disagree": 0}, "mean_difference": 0.125, "mean_absolute_difference_as_percent_of_the_mean_size": 0.0, "mean_absolute_difference_in_changes_between_members_as_percent_of_their_mean_size": 6.1}, "PBEsol against r²SCAN": {"on_each_member's_sign": {"agree": 2, "disagree": 0}, "on_each_pair's_order": {"agree": 1, "disagree": 0}, "mean_difference": -0.05, "mean_absolute_difference_as_percent_of_the_mean_size": 0.0, "mean_absolute_difference_in_changes_between_members_as_percent_of_their_mean_size": 0.0}}}, {"quantity": "shift from the substrate's own line, of a surface atom that the species has changed, in eV", "methods_and_checks": ["Plane-wave PAW DFT in VASP 6.6.1, as the difference of total energies with and without a core hole, corrected on a surface for the hole's periodic images. Each functional takes the same structure, which r²SCAN+rVV10 in our DFT code relaxed, mostly from a learned potential's proposal. Each element's binding energies are tied to one measured line, so the functionals' agreement on their size shows little, and it's their changes between members that test them. The runs have a frozen core, and on our test molecules r²SCAN's 2p shifts of Al, Si, P and S were on average 6 to 7% larger than all-electron PySCF's, by up to 0.6 eV, and some metals' were off by as large a share or more. A small shift whose initial- and final-state parts nearly cancel can be off by a larger one. A member with unlike atoms of an element gives the sort that its note names. Unless the quantity names an element, that atom can be of another element from one member to the next, as the one that binds comes first. Outside metals each face has its own zero, its vacuum level, so a change of binding energy between faces includes that of their potentials, and spectra wouldn't show it as it stands. Members can differ in their site and coverage, and their own records have the known errors."], "members": [{"member": "hydroxylated monoclinic ZrO₂(-111), with 4.5 bridging OH per nm²", "note": "3d5/2 of surface Zr bonded to 6 O, and to N of the species; its sort is unchecked against measurements", "r²SCAN": -0.1, "HSE06": -0.08, "PBEsol": -0.1}, {"member": "α-cristobalite SiO₂(101) with 4.9 single silanols per nm²", "note": "1s of surface O bonded to Si, and to Zr of the species; its sort is unchecked against measurements", "r²SCAN": -1.61, "HSE06": -1.61, "PBEsol": -1.55}], "agreement": {"margin": 0.1, "all methods": {"on_each_member's_sign": {"agree": 1, "disagree": 0, "too_close_to_tell": 1}, "on_each_pair's_order": {"agree": 1, "disagree": 0}}, "HSE06 against r²SCAN": {"on_each_member's_sign": {"agree": 1, "disagree": 0, "too_close_to_tell": 1}, "on_each_pair's_order": {"agree": 1, "disagree": 0}, "mean_difference": 0.01, "mean_absolute_difference_as_percent_of_the_mean_size": 1.2, "mean_absolute_difference_in_changes_between_members_as_percent_of_their_mean_size": 1.3}, "PBEsol against r²SCAN": {"on_each_member's_sign": {"agree": 1, "disagree": 0, "too_close_to_tell": 1}, "on_each_pair's_order": {"agree": 1, "disagree": 0}, "mean_difference": 0.03, "mean_absolute_difference_as_percent_of_the_mean_size": 3.5, "mean_absolute_difference_in_changes_between_members_as_percent_of_their_mean_size": 4.0}}}]}